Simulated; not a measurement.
{"formula": "Sr2Ag6ZnGa", "space_group": "C2/m", "property": "electric field gradients and quadrupole couplings", "method": {"name": "r²SCAN", "program": "dft", "known_error": "In our tests on 74 crystals, 83 quadrupole couplings of various elements lay typically 10% from the measured ones, and within 25% four times in five, though small ones can be far off."}, "notes": ["The gradients are for atoms at rest. Vzz is the tensor's principal value of largest size. A coupling is the size of eQVzz/h, for the isotope's tabulated quadrupole moment Q (Stone, IAEA, INDC(NDS)-0833, 2021). A site's number counts its element's sites in the structure's order."], "caution": "Some of these results are doubtful; see the notes after them.", "structure": {"cell": {"a": 12.908, "b": 5.684, "c": 8.728, "beta": 132.46}, "sites": [["Sr", "4i", 0.2481, 0, 0.7013], ["Ag", "4i", 0.2486, 0, 0.1044], ["Ag", "8j", 0.0147, 0.2491, 0.7647], ["Zn", "2a", 0, 0, 0], ["Ga", "2d", 0, 0.5, 0.5]], "relaxed_in": "r²SCAN", "starting_structure": "a calculated one from the Alexandria database"}, "values": {"sites": {"Sr": {"Vzz_1e21_V_per_m2": 1.61, "asymmetry": 0.95, "isotope": "87Sr", "quadrupole_coupling_size_MHz": 11.9, "highest_NQR_line_MHz": 1.83}, "Ag1": {"Vzz_1e21_V_per_m2": -9.11, "asymmetry": 0.18}, "Ag2": {"Vzz_1e21_V_per_m2": -8.67, "asymmetry": 0.05}, "Zn": {"Vzz_1e21_V_per_m2": -5.68, "asymmetry": 0.23, "isotope": "67Zn", "quadrupole_coupling_size_MHz": 16.8, "highest_NQR_line_MHz": 4.98}, "Ga": {"Vzz_1e21_V_per_m2": 4.69, "asymmetry": 0.45, "Vzz_axis": "at 78° to its shortest bond (to Ag)", "isotope": "69Ga", "quadrupole_coupling_size_MHz": 19.4, "highest_NQR_line_MHz": 10.0}}}, "ground_state": {"method": "r²SCAN", "program": "dft", "energy_above_hull_meV_per_atom": 101, "magnetic_order": "none"}, "notes_on_the_results": {"notes": ["By Löwdin's projections, Ga's p orbital along the axis of Vzz holds 0.91 electrons, and the two across it 0.99 each on average. These counts move charge from anions to cations, so they compare only between sites with like neighbours, and to about 0.03 electron. In our tests an imbalance of under 0.2 electron followed the gradient poorly.", "At Sr, Ag1, Ag2 and Zn, a coarser mesh of k-points may change the gradient by up to a quarter, or by 0.04 × 10²¹ V/m² where it is small.", "Where the asymmetry is near 1, Vzz's sign and axis say little."]}, "run_times": {"this_property": ["r²SCAN single point with electric field gradients, 2 runs (10 atoms): 42 s (864 k-points) and 72 s (1,792 k-points) on 16 vCPUs (Intel Xeon).", "r²SCAN single point (10 atoms, 360 k-points): 11 s on 16 vCPUs (AMD EPYC).", "Together these used 33 vCPU-minutes."]}}